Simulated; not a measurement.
{"formula": "Y2Cr2O7", "space_group": "I4_1/a", "property": "magnetic ordering temperature, exchange couplings and magnons", "method": {"name": "r²SCAN+U (U = 1 eV on Cr) fit to collinear orders' energies, with a classical Monte Carlo", "program": "The DFT code and UppASD 6.0.2", "known_error": "On oxides and fluorides with a U it was mostly too low, and came within a quarter of the measured ordering temperature for 7 of 9 in our first test but only 1 of 11 in a second, where it gave 0.1 to 2 times the measured one, and it was far too high for a ferromagnetic iodide."}, "notes": ["The couplings are from the energies of collinear orders, with the relaxed crystal held. 20 runs were made, in cells of up to 44 atoms. The k-meshes have 32 to 64 points.", "The magnons are from linear spin-wave theory without anisotropy.", "The Curie–Weiss temperature is much rougher than an ordering temperature, and can have the wrong sign where couplings compete.", "A coupling's neighbours are the number of such pairs that an atom of its first site has, on average.", "With the same couplings, quantum spins S would have mean-field and Curie–Weiss temperatures (S + 1)/S times as large as these classical ones.", "With a U the couplings and magnons may still be too strong. Classical spins order too low, which can hide that in the temperature.", "The remaining notes are on the crystal's structure and ground state.", "r²SCAN+U can choose the wrong magnetic order, or give one to a crystal that really has none."], "caution": "The crystal's structure or ground state is in some doubt; see the notes after the results.", "values": {"curie_temperature_K": 188, "mean_field_temperature_K": 268, "curie_weiss_temperature_K": 268, "model_keeps_the_order": true, "magnon_bandwidth_meV": 95, "spin_wave_stiffness_meV_Å2": 171, "exchange_stiffness_pJ_per_m": 2.2, "mean_spins_with_what_they_induce_μB": {"Cr": 2.0}, "chief_couplings": [{"pair": "Cr–Cr", "distance_Å": 3.52, "neighbours": 4, "J_meV": 11.5}, {"pair": "Cr–Cr", "distance_Å": 3.52, "neighbours": 2, "J_meV": 8.6}, {"pair": "Cr–Cr", "distance_Å": 6.09, "neighbours": 4, "J_meV": 0.6}, {"pair": "Cr–Cr", "distance_Å": 6.09, "neighbours": 4, "J_meV": 0.35}, {"pair": "Cr–Cr", "distance_Å": 6.09, "neighbours": 4, "J_meV": 0.09}, {"pair": "Cr–Cr", "distance_Å": 7.03, "neighbours": 2, "J_meV": 0.39}, {"pair": "Cr–Cr", "distance_Å": 7.03, "neighbours": 2, "J_meV": 0.24}, {"pair": "Cr–Cr", "distance_Å": 7.03, "neighbours": 2, "J_meV": 0.19}, {"pair": "Cr–Cr", "distance_Å": 7.03, "neighbours": 2, "J_meV": 0.18}]}, "structure": {"origin_choice": 2, "cell": {"a": 7.036, "c": 9.936}, "sites": [["Y", "8c", 0, 0, 0], ["Cr", "8d", 0, 0, 0.5], ["O", "4a", 0, 0.25, 0.125], ["O", "8e", 0, 0.25, 0.422], ["O", "16f", 0.2021, 0.0471, 0.6306]], "relaxed_in": "r²SCAN+U (U = 1 eV on Cr)", "starting_structure": "a calculated one from the Alexandria database"}, "ground_state": {"method": "r²SCAN+U", "program": "dft", "energy_above_hull_meV_per_atom": 38, "magnetic_order": "ferromagnetic"}, "notes_on_the_results": {"notes": ["They are fitted to E = −Σ J e·e over pairs of unit vectors, so a positive J favours parallel spins. There are 11 couplings, out to 7.0 Å, which take in those of longer bonds. Of the couplings, 2 are too small to tell from none, and taken as none. The fit misses the energies by 0.09 meV per spin, where those energies span 48 meV per spin.", "All of one atom's couplings add up to: Cr +69.2 meV.", "In the model this order is stable against every small turn, so no spiral, canting or other order lies lower.", "The remaining notes are on the crystal's structure and ground state.", "Learned potentials relaxed some other structures of this formula and put them higher, and DFT didn't calculate them, so one may still be lower.", "In our tests on oxides of tetravalent or pentavalent Cr, so narrow a gap in r²SCAN with a U was typically a quarter of HSE06's. So it may be several times too narrow, though the only one that we could set against measurement was too wide."]}, "run_times": {"this_property": ["r²SCAN+U single point, 19 runs (spin-polarised): from 13 s (22 atoms, 4×4×4 k-mesh) to 61 s (44 atoms, 32 k-points) on 16 vCPUs (AMD EPYC), summing to 12 min.", "r²SCAN+U single point (22 atoms, 4×4×4 k-mesh, spin-polarised): 23 s on 4 vCPUs (AMD EPYC).", "UppASD, classical Heisenberg Monte Carlo temperature scan with the model's ground state and spin waves (4 spins and 52 couplings per cell, supercells of some thousands of spins): 33 s on 16 vCPUs (AMD EPYC).", "Together these used 3.4 vCPU-hours."]}}